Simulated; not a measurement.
{"material": "amorphous Zr₆₅Ti₂₂Bi₁₃ oxide", "nominal_atomic_percent": {"Bi": 4.43, "O": 65.93, "Ti": 7.5, "Zr": 22.15}, "how_its_cells_were_made": "The learned potential PET-MAD-S 1.6 cooled 6 melts of about 99 atoms (starting temperature 3500 to 4100 K) at 78 to 240 K/ps, with its pressure corrected to DFT's, to 45% of their starting temperature, and then to 300 K in a few ps. VASP, in r²SCAN+rVV10 without spin, then relaxed each glass's atoms and volume at 0 K. Springs kept the hot anions from pairing. So fast a quench leaves more disorder than a real glass has, and the composition may really crystallise or unmix.", "cell": "Number 4 of 6. One cell's values scatter about the glass's.", "atoms_in_the_cell": {"Bi": 6, "O": 67, "Ti": 7, "Zr": 22}, "structure": {"method": "A learned potential's quench, last relaxed in r²SCAN+rVV10 by our DFT code.", "cubic_cell_side_angstrom": 11.01, "positions_angstrom": {"Bi": [[9.35, 4.66, 8.47], [3.95, 8.05, 3.58], [3.27, 1.6, 0.24], [0.84, 2.61, 6.56], [10.23, 7.53, 9.84], [6.5, 10.68, 5.32]], "O": [[1.11, 10.79, 6.8], [7.86, 3.96, 6.48], [5.84, 4.48, 4.43], [6.5, 1.83, 1.39], [5.52, 8.48, 9.54], [0.95, 0.29, 10.46], [5.75, 9.48, 7.09], [4.73, 4.18, 6.78], [9.58, 9.23, 0.06], [2.51, 3.66, 8.66], [7.3, 10.44, 9.1], [2.42, 9.6, 1.29], [10.48, 4.43, 6.07], [6.9, 9.12, 1.13], [3.06, 1.86, 6.3], [5.25, 9.81, 3.42], [3.19, 0.78, 8.96], [4.85, 10.9, 10.97], [1.96, 5.23, 5.73], [10.09, 1.7, 5.64], [4.73, 2.78, 10.09], [5.22, 1.32, 4.82], [9.74, 1.25, 8.44], [0.37, 5.32, 2.73], [7.77, 2.39, 3.67], [6.4, 6.67, 2.3], [4.32, 1.14, 2.43], [2.48, 3.77, 1.07], [8.24, 8.54, 3.82], [5.65, 1.25, 8.02], [8.45, 9.15, 6.79], [6.11, 6.86, 7.56], [10.49, 9.84, 8.6], [9.92, 5.35, 10.57], [4.63, 6.7, 5.37], [10.71, 9.08, 2.73], [3.41, 9.38, 8.27], [7.39, 3.43, 9.18], [1.64, 7.91, 3.96], [7.77, 0.01, 2.6], [8.67, 4.9, 3.51], [4.1, 7.49, 0.98], [1.13, 7.89, 6.64], [10.07, 0.27, 1.5], [1.32, 2.61, 4.54], [3.35, 6.42, 8.0], [8.45, 1.34, 10.71], [2.52, 6.02, 10.62], [7.86, 7.42, 10.1], [1.81, 10.64, 4.05], [1.72, 1.48, 2.28], [0.89, 7.33, 1.2], [3.35, 9.07, 5.58], [5.59, 5.51, 10.81], [7.64, 6.7, 5.26], [3.32, 5.71, 3.06], [1.53, 8.53, 9.82], [0.53, 5.73, 8.19], [7.93, 0.77, 6.65], [9.0, 6.72, 7.86], [5.18, 3.94, 1.71], [10.39, 6.87, 4.87], [10.42, 9.53, 5.32], [3.59, 3.19, 3.73], [9.21, 6.97, 2.06], [8.11, 3.79, 1.04], [10.35, 3.03, 2.15]], "Ti": [[7.79, 6.57, 3.37], [2.24, 5.43, 8.93], [9.11, 8.13, 5.38], [0.29, 7.27, 2.98], [0.52, 6.12, 6.28], [1.46, 9.31, 5.53], [2.32, 7.99, 0.33]], "Zr": [[6.41, 5.34, 6.24], [4.28, 7.92, 7.11], [1.67, 10.3, 8.75], [7.31, 8.32, 8.35], [8.99, 3.38, 4.97], [0.98, 10.63, 2.15], [3.76, 4.85, 4.88], [1.32, 3.46, 2.68], [9.82, 10.86, 6.81], [4.08, 2.58, 7.91], [8.84, 9.4, 1.96], [7.65, 1.42, 8.6], [6.14, 7.48, 0.21], [5.01, 10.5, 8.97], [5.71, 2.73, 3.24], [3.84, 5.32, 1.14], [6.36, 3.63, 10.97], [3.1, 1.26, 4.27], [5.84, 10.81, 1.76], [9.66, 4.96, 1.55], [9.98, 0.06, 10.26], [8.6, 1.8, 1.75]]}}, "density": {"method": "The volume that VASP's r²SCAN+rVV10 gave after the learned potential's quench.", "known_error": "It was 4% from the measured density (root mean square) in 45 oxide glasses and dense films.", "g_per_cm3": 5.81}, "thermal_conductivity": {"method": "Calculated by the harmonic theory of Allen and Feldman, in r²SCAN+rVV10 without spin, by our plane-wave PAW DFT code. That relaxed the cell's atoms again at its volume, to 0.003 eV/Å, and found its force constants by perturbation theory, at 500 eV and Γ. They were interpolated to 4×4×4 wavevectors, with the long-ranged forces of the Born charges. A mode's diffusivity sums its couplings to the others by the heat flux, and we gave that sum's delta function a Gaussian's standard deviation of 1.1 meV, which is four spacings of the lower half of the modes. The modes have Bose–Einstein statistics, and the structure is frozen at every temperature. Anharmonicity, the long free paths of sound waves, any electrons' heat and a film's interfaces are left out.", "known_error": "It usually reads low, and it failed its check on films. For about 55 bulk oxide glasses at room temperature, it gave a median 0.8 of the measured value, and 0.65 to 1.1 for eight in ten. About a quarter of those were measured as diffusivities, which we multiplied by our own heat capacities. For 19 oxide and nitride films the median was 0.8 too, but that range was 0.5 to 1.6, and it predicted the changes between one laboratory's films no better than assuming none. In–Zn and In–Ga–Zn oxides read 0.45 to 0.75, and no oxide of Hf or Zr could be checked. Other temperatures are nearly unchecked, and the cold values can be much lower still, as Si₃N₄'s was at 100 K.", "at_300_k_w_per_m_k": 0.919, "along_x_y_and_z_at_300_k_w_per_m_k": [0.952, 0.948, 0.857], "by_temperature_w_per_m_k": {"100 K": 0.425, "150 K": 0.619, "200 K": 0.756, "250 K": 0.852, "300 K": 0.919, "400 K": 1.0, "500 K": 1.05, "600 K": 1.07}}, "dielectric_response": {"method": "Perturbation theory in r²SCAN+rVV10 by our DFT code, on a shifted 2×2×2 mesh, with the ions' part from the harmonic modes at Γ. One soft mode can dominate that part in a cell.", "known_error": "These weren't themselves checked against measurements. In 356 oxide cells both constants were a median 2% above those of a method in VASP, whose static constant erred by about 25% against measured oxides. That one was 1.6 to 1.8 times too high for five of nine films with much La or Zr, and only 0.4 to 0.6 of the four highest measured constants, those of Nb₂O₅, SrTa₂O₆, LaLuO₃ and a bismuth borate.", "electronic_dielectric_constant": 5.03, "static_dielectric_constant": 33.4, "mean_born_charges_e": {"Bi": 4.54, "O": -2.68, "Ti": 4.95, "Zr": 5.35}}, "notes_on_the_results": {"remarks": ["1 of the 6 melts showed Bragg peaks at first, and ended amorphous only when cooled again, faster."]}, "run_times": ["r²SCAN+rVV10 relaxation, perturbation theory with a field and Allen–Feldman sums in our DFT code (102 atoms): 643 s on 16 vCPUs (AMD EPYC)."]}